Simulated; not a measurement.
{"formula": "Y3Mg7Pt4", "space_group": "C2/m", "property": "Bader charges", "method": {"name": "r²SCAN, with Bader's analysis of the density", "program": "our DFT code", "known_error": "In our tests on over 100 crystals, our DFT code's and VASP's mean charges of an element differed by 0.01 e in the median, and by about 0.3 e at most, in perchlorates, where our DFT code's match a calculation with all the electrons."}, "notes": ["Sites are numbered by element in the order of the structure's list, and are given only where an element's atoms differ by 0.05 e or more.", "A Bader charge is not an oxidation state: in a salt it's usually smaller, and in an alloy it also counts how the atoms share the space.", "Our own script averages the atoms' charges, and gives any maximum of the density on a bond between two like atoms of a non-metal or metalloid to those atoms.", "Electrons between the atoms, as in an electride, count as an atom's unless the density has a maximum there.", "The values leave out spin–orbit coupling."], "structure": {"cell": {"a": 15.96, "b": 4.221, "c": 10.423, "beta": 123.83}, "sites": [["Y", "2a", 0, 0, 0], ["Y", "4i", 0.3023, 0, 0.2845], ["Mg", "2c", 0, 0, 0.5], ["Mg", "4i", 0.1704, 0, 0.4314], ["Mg", "4i", 0.3207, 0, 0.9877], ["Mg", "4i", 0.4864, 0, 0.7064], ["Pt", "4i", 0.1106, 0, 0.8169], ["Pt", "4i", 0.3354, 0, 0.7427]], "relaxed_in": "r²SCAN", "starting_structure": "a calculated one from the Alexandria database"}, "values": {"mean_charges_e": {"Y": 1.67, "Mg": 1.32, "Pt": -3.55}, "charges_of_unlike_sites_e": {"Y1": 1.8, "Y2": 1.6, "Mg1": 0.97, "Mg2": 1.31, "Mg3": 1.5, "Mg4": 1.31, "Pt1": -3.65, "Pt2": -3.45}, "mean_basin_volumes_Å3": {"Y": 17.3, "Mg": 8.6, "Pt": 44.9}}, "ground_state": {"method": "r²SCAN", "program": "our DFT code", "energy_above_hull_meV_per_atom": 55, "magnetic_order": "none"}, "run_times": {"this_property": ["Our DFT code, r²SCAN single point with Bader charges (14 atoms, 375 k-points): 26 s on 16 vCPUs (Intel Xeon)."]}}